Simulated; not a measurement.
{"formula": "Sc2Ni2Ge", "space_group": "C2/c", "property": "Bader charges", "method": {"name": "r²SCAN, with Bader's analysis of the density", "program": "our DFT code", "known_error": "In our tests on over 100 crystals, our DFT code's and VASP's mean charges of an element differed by 0.01 e in the median, and by about 0.3 e at most, in perchlorates, where our DFT code's match a calculation with all the electrons."}, "notes": ["A Bader charge is not an oxidation state: in a salt it's usually smaller, and in an alloy it also counts how the atoms share the space.", "Our own script averages the atoms' charges, and gives any maximum of the density on a bond between two like atoms of a non-metal or metalloid to those atoms.", "Electrons between the atoms, as in an electride, count as an atom's unless the density has a maximum there."], "values": {"mean_charges_e": {"Sc": 1.53, "Ni": -1.05, "Ge": -0.96}, "mean_basin_volumes_Å3": {"Sc": 11.2, "Ni": 17.3, "Ge": 20.9}}, "structure": {"cell": {"a": 8.767, "b": 5.07, "c": 7.252, "beta": 104.62}, "sites": [["Sc", "8f", 0.1511, 0.1461, 0.1505], ["Ni", "8f", 0.1332, 0.3651, 0.4974], ["Ge", "4e", 0, 0.6667, 0.25]], "relaxed_in": "r²SCAN", "starting_structure": "a calculated one from the Alexandria database"}, "ground_state": {"method": "r²SCAN", "program": "our DFT code", "energy_above_hull_meV_per_atom": 45, "magnetic_order": "none"}, "run_times": {"this_property": ["Our DFT code, r²SCAN single point with Bader charges (10 atoms, 576 k-points): 17 s on 16 vCPUs (AMD EPYC)."]}}